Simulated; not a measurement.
{"formula": "SrCoAs2O7", "space_group": "P2_1/c", "property": "lattice thermal conductivity", "of": {"temperature_K": 600}, "method": {"name": "the phonons' Boltzmann equation with three-phonon, four-phonon and isotope scattering but none by spins, and wave-like tunnelling between branches, on forces from r²SCAN+U", "program": "The DFT code, phono3py 4.13 and FourPhonon 1.3, with our own scripts for the force constants", "known_error": "In our test of r²SCAN near 300 K on 7 crystals with such strongly damped phonons, it was typically a factor of 1.4 from the measured value, and mostly too low. None of those was a metal or a magnet, or held hydrogen."}, "notes": ["The conductivity is a mean over directions, for the perfect lattice as it is at 0 K, whether or not that survives to this temperature.", "The force constants were fitted to the forces in 70 randomly displaced supercells, with Born charges found by perturbation theory with PBEsol+U, on the crystal as relaxed in that, with a U of 3.32 eV on Co.", "The forces are those of the antiferromagnetic state that was calculated, at 0 K. Heat that the spins carry is left out, and so is their scattering of phonons. That scattering would lower the lattice's part, above all where the spins are disordered. In our test at 300 K, MnF₂, MnO and MnTe, and NiO and Fe₂O₃ with a U, came out at 0.7 to 1.4 times their measured conductivities, but Cr₂O₃ at 3.4 times.", "The strongest bonds set the cubic forces' share, which says little of a loosely held atom.", "The carriers' medians are weighted by the heat that each mode carries, and that of the free path needn't be the product of the other two. These medians follow whichever modes still carry the heat, so more scattering can raise them.", "Branches are counted from the lowest at each wavevector.", "The phonons' mesh has 105 wavevectors, and a listed mode's share of the heat is that of all its equivalent wavevectors together. The modes nearest Γ also stand for the longer waves that the mesh misses, so their shares, and those of the lowest frequencies, depend on the mesh.", "Tunnelling between branches is in the conductivity, and is left out of the shares of the heat and of the medians.", "An element's sites are numbered in the order in which the structure lists them.", "The heat capacity and the diffusivity too are the vibrations' alone.", "Wavevectors q are in the reciprocal axes of the conventional cell.", "The remaining notes are on the crystal's structure and ground state.", "In our tests on oxides, the gap in r²SCAN with a U missed measured ones by 0.5 eV on average, and was about as often too wide as too narrow.", "r²SCAN+U can choose the wrong magnetic order, or give one to a crystal that really has none."], "caution": "Some of these results are doubtful; see the notes after them.", "values": {"conductivity_W_per_m_K": 1.5, "conductivity_by_axis_W_per_m_K": {"a": 1.5, "b": 1.5, "c": 1.4}, "principal_conductivities_W_per_m_K": [1.2, 1.5, 1.6], "isotopically_pure_conductivity_W_per_m_K": 1.5, "conductivity_in_100_nm_grains_W_per_m_K": 1.3, "conductivity_by_axis_within_one_100_nm_grain_W_per_m_K": {"a": 1.4, "b": 1.4, "c": 1.3}, "frequency_below_which_heat_is_carried_in_100_nm_grains_cm-1": {"50%": 52, "90%": 158}, "percent_of_heat_by_the_lowest_three_branches_in_100_nm_grains": 58, "lattice_thermal_diffusivity_mm2_per_s": 0.53, "isochoric_heat_capacity_MJ_per_m3_K": 2.72, "heat_carriers": {"median_free_path_nm": 12, "median_speed_km_per_s": 2.5, "median_lifetime_ps": 4.2, "percent_of_heat_capacity_that_carries_half_the_heat": 0.48}, "frequency_below_which_heat_is_carried_cm-1": {"50%": 49, "90%": 139}, "percent_of_heat_by_frequency_cm-1": {"0 to 25": 9, "25 to 50": 46, "50 to 75": 25, "75 to 100": 6, "100 to 125": 4, "125 to 150": 2, "150 to 175": 2, "175 to 200": 1, "200 to 225": 1, "over 225": 5}, "percent_of_heat_by_branch": {"1": 24, "2": 23, "3": 15, "4": 8, "5": 9, "6": 2, "7 to 132": 19}, "modes_that_carry_the_most_heat": [{"branch": 3, "at": "q = (1/7, 0, 0)", "equivalent_wavevectors": 2, "frequency_cm-1": 44, "speed_km_per_s": 4.5, "lifetime_ps": 7.5, "percent_of_heat": 4.1}, {"branch": 3, "at": "q = (0, 1/5, 0)", "equivalent_wavevectors": 2, "frequency_cm-1": 38, "speed_km_per_s": 4.3, "lifetime_ps": 7.5, "percent_of_heat": 3.4}, {"branch": 2, "at": "q = (0, 0, 1/3)", "equivalent_wavevectors": 2, "frequency_cm-1": 26, "speed_km_per_s": 3.2, "lifetime_ps": 12, "percent_of_heat": 3.4}, {"branch": 4, "at": "q = (0, 1/5, 1/3)", "equivalent_wavevectors": 4, "frequency_cm-1": 52, "speed_km_per_s": 4.2, "lifetime_ps": 4.3, "percent_of_heat": 3.3}, {"branch": 5, "at": "q = (1/7, 0, −1/3)", "equivalent_wavevectors": 2, "frequency_cm-1": 54, "speed_km_per_s": 4.9, "lifetime_ps": 4.6, "percent_of_heat": 3.1}, {"branch": 1, "at": "q = (1/7, 1/5, 0)", "equivalent_wavevectors": 4, "frequency_cm-1": 31, "speed_km_per_s": 2.4, "lifetime_ps": 12, "percent_of_heat": 3.0}, {"branch": 2, "at": "q = (0, 1/5, 0)", "equivalent_wavevectors": 2, "frequency_cm-1": 25, "speed_km_per_s": 3.1, "lifetime_ps": 12, "percent_of_heat": 3.0}, {"branch": 1, "at": "q = (0, 0, 1/3)", "equivalent_wavevectors": 2, "frequency_cm-1": 21, "speed_km_per_s": 2.6, "lifetime_ps": 16, "percent_of_heat": 2.8}], "heat_capacity_weighted_anharmonic_linewidth_percent_of_frequency": 4.8, "cubic_forces_at_classical_thermal_displacements_percent_of_harmonic": 23, "four_phonon_percent_of_heat_carrying_phonons_scattering": 14, "tunnelling_percent_of_conductivity": 37}, "structure": {"cell": {"a": 5.54, "b": 8.386, "c": 14.119, "beta": 112.02}, "sites": [["Sr", "4e", 0.0101, 0.1708, 0.22], ["Co", "4e", 0.276, 0.6424, 0.6073], ["As", "4e", 0.3388, 0.1961, 0.0144], ["As", "4e", 0.4183, 0.0241, 0.6636], ["O", "4e", 0.0977, 0.1746, 0.9003], ["O", "4e", 0.1757, 0.0472, 0.7041], ["O", "4e", 0.2724, 0.0996, 0.1068], ["O", "4e", 0.3068, 0.6182, 0.7646], ["O", "4e", 0.3175, 0.1001, 0.5388], ["O", "4e", 0.3544, 0.6558, 0.4746], ["O", "4e", 0.501, 0.6651, 0.1539]], "relaxed_in": "r²SCAN+U (U = 2.3 eV on Co)", "starting_structure": "a measured one from the Crystallography Open Database"}, "ground_state": {"method": "r²SCAN+U", "program": "dft", "energy_above_hull_meV_per_atom": 0, "magnetic_order": "antiferromagnetic", "kind_of_order_is_decided_in_this_method": false}, "notes_on_the_results": {"notes": ["Those differ slightly, which adds to the error of any difference between the runs, and can by itself fail a check.", "The direction of the lowest principal value lies 27° from the normal to a and b.", "The conductivity would be 11% higher without four-phonon scattering, and unchanged in the relaxation-time approximation.", "Our own correction for the longest sound waves, which phono3py's mesh samples poorly, gives 13% of the conductivity.", "The grains' walls are taken to scatter every phonon. The conductivity in grains includes 0.54 W/(m K) of tunnelling, which was calculated again with the walls' scattering added to the modes' widths. The values by axis within one grain include tunnelling.", "Tunnelling isn't calculated again for the mean values without four-phonon scattering and with one isotope of each element, but is held at 0.53 W/(m K).", "By the fitted force constants, the lowest optical mode at Γ is 52 cm⁻¹, moving the atoms mostly along b, with 42% of its kinetic energy on Sr, 29% on As (19% on As2 and 10% on As1) and 20% on O; and the lowest mode of the waves that double the cell, at q = (0, 0, 1/2), is 32 cm⁻¹, moving the atoms mostly along b, with 36% of its kinetic energy on As (18% on As2 and 17% on As1), 26% on O, 25% on Sr and 13% on Co. Under 40 cm⁻¹ the fit can be off by tens of cm⁻¹, and can hide a weak instability. A mode can be low because its atoms are heavy, so these shares needn't show which atom is held most loosely.", "At 600 K its phonons are strongly damped. Heat then also shifts their frequencies, which is left out, and can change the value by a third or more.", "A separate calculation of its harmonic spectrum, by frozen waves, found no imaginary mode at its own wavevectors.", "The remaining notes are on the crystal's structure and ground state.", "The magnetic order is undecided, since the lowest states are too close to rank with confidence.", "The gap depends on the order: in r²SCAN+U and on the same k-points, another state, with a net moment of 1.5 μB per formula unit, has a gap that is 0.07 eV narrower."]}, "run_times": {"this_property": ["Drawing of randomly displaced supercells: 8 s on 4 vCPUs (AMD EPYC).", "r²SCAN+U single point, 73 runs (spin-polarised): from 55 s (132 atoms, 2 k-points) to 17 min (220 atoms, 2 k-points) on 16 vCPUs, summing to 4.3 h.", "r²SCAN+U single point, with its SCF unconverged (176 atoms, 4 k-points, spin-polarised): 38 min on 16 vCPUs (AMD EPYC).", "r²SCAN+U single point (176 atoms, 4 k-points, spin-polarised): 1.8 h on 32 vCPUs (Intel Xeon).", "PBEsol+U single point, 3 runs (44 atoms, spin-polarised): from 27 s (16 k-points) to 59 s (60 k-points) on 16 vCPUs (AMD EPYC), summing to 1.9 min.", "PBEsol+U search for the lowest filling of the orbitals (44 atoms, 6 k-points, spin-polarised, light settings): 2.0 min on 16 vCPUs (AMD EPYC).", "PBEsol+U relaxation (44 atoms, 16 k-points, spin-polarised, 6 steps): 39 s on 16 vCPUs (AMD EPYC).", "PBEsol+U single point with band energies, 2 runs (44 atoms, 60 k-points, spin-polarised): 44 s (bands at 5 k-points) and 2.0 min (bands at 53 k-points) on 16 vCPUs (AMD EPYC).", "PBEsol+U DFPT permittivity and Born charges with their ground state (44 atoms, 30 k-points, further k-points of its own for the field's response, spin-polarised): 23 min on 16 vCPUs (Intel Xeon).", "phono3py and FourPhonon, phonon Boltzmann transport with three-phonon scattering and randomly sampled four-phonon processes, after a fit of force constants to given forces (44 atoms, 105 three-phonon q-points): 24 min on 16 vCPUs (AMD EPYC).", "Together these used 152 vCPU-hours."]}}